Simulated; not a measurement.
{"formula": "Ba2YPtO6", "space_group": "Fm-3m", "property": "electric field gradients and quadrupole couplings", "method": {"name": "r²SCAN", "program": "dft", "known_error": "In our tests on 74 crystals, none a known magnet or with a U, 83 quadrupole couplings lay typically 10% from the measured ones, but small ones can be far off, and in four salts with nearly degenerate d orbitals Fe's Mössbauer splittings were mostly 1.6 to 3 times too large."}, "notes": ["The gradients are for atoms at rest. Vzz is the tensor's principal value of largest size. A coupling is the size of eQVzz/h, for the isotope's tabulated quadrupole moment Q (Stone, IAEA, INDC(NDS)-0833, 2021).", "Spin–orbit coupling is left out, which can move the gradients at and beside Pt. In our tests it moved some heavy elements' by next to nothing, and Bi's in Bi₂Se₃ by over half.", "The gradients are those of the magnetic state, whose order, uneven filling of the orbitals or slight distortion can give a site a gradient or an asymmetry that the structure's symmetry forbids. Where it makes a site's atoms differ, the largest is given. An NQR line leaves out the hyperfine field of that order, which would split it.", "The remaining notes are on the crystal's structure and ground state.", "Without a U, r²SCAN can turn an insulating oxide or halide with moments into a metal.", "The magnetic orders were compared without spin–orbit coupling, which is strong on Pt, and can change which is lowest.", "r²SCAN can give a metal moments that are too large, or that the real one lacks, and can choose the wrong order."], "caution": "The crystal's structure or ground state is in some doubt; see the notes after the results.", "values": {"sites": {"Ba": {"Vzz_1e21_V_per_m2": 0.0}, "Y": {"Vzz_1e21_V_per_m2": 0.0}, "Pt": {"Vzz_1e21_V_per_m2": 0.0}, "O": {"Vzz_1e21_V_per_m2": 9.8, "asymmetry": 0.0, "Vzz_axis": "along ⟨100⟩ (along its bonds to Pt and Y)", "isotope": "17O", "quadrupole_coupling_size_MHz": 6.07, "highest_NQR_line_MHz": 1.82}}}, "structure": {"cell": {"a": 8.365}, "sites": [["Ba", "8c", 0.25, 0.25, 0.25], ["Y", "4a", 0, 0, 0], ["Pt", "4b", 0.5, 0.5, 0.5], ["O", "24e", 0.2635, 0, 0]], "relaxed_in": "r²SCAN", "starting_structure": "a calculated one from the Alexandria database"}, "ground_state": {"method": "r²SCAN", "program": "dft", "energy_above_hull_meV_per_atom": 0, "magnetic_order": "ferromagnetic"}, "notes_on_the_results": {"notes": ["Among the atoms of O, Vzz lies along 3 different directions.", "By Löwdin's projections, O's p orbital along the axis of Vzz holds 1.49 electrons, and the two across it 1.72 each on average. These counts move charge from anions to cations, so they compare only between sites with like neighbours, and to about 0.03 electron. In our tests such counts followed large changes of a gradient, but not always those of about 10%.", "The remaining notes are on the crystal's structure and ground state.", "The Pt ions lie on a symmetry axis and, by a rough count from the net moment, may have their d level partly filled. Uniform strains that split it led to no clearly lower state, but no run started from a Jahn–Teller distortion that alternates from ion to ion. So r²SCAN could have missed a gap that needs such a distortion, or an order of the orbitals or charges.", "Spin–orbit coupling takes the ground state's largest spin moment from 0.34 to 0.14 μB."]}, "run_times": {"this_property": ["r²SCAN single point with electric field gradients, 2 runs (10 atoms, spin-polarised): 14 s (11×11×11 k-mesh) and 21 s (14×14×14 k-mesh) on 16 vCPUs (AMD EPYC).", "r²SCAN single point (10 atoms, 1,024 k-points, spin-polarised): 43 s on 4 vCPUs (AMD EPYC).", "Together these used 12 vCPU-minutes."]}}